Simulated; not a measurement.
{"formula": "TlCu2F8", "space_group": "I422", "property": "relaxed structure and formation energy", "method": {"name": "r²SCAN", "program": "our DFT code", "known_error": "On oxides and halides in our tests, it missed measured formation enthalpies by 0.07 eV per atom and volumes by 1% on average. Its competing phases and elements may have used any of our builds. Put on one zero, their energies agreed within 0.13 meV per atom in nine of ten, but about one magnetic run in fifty ended in another state."}, "notes": ["A learned potential took the relaxation's first steps, and DFT finished it. No distortion of lower symmetry was looked for, except any that an order of spins or orbitals brings, so the crystal may be unstable against one.", "The values with spin–orbit coupling rest on a further run, with no atom moved and the spins started along c. All the others leave it out. In our tests on six compounds, our DFT code and VASP differed by 0.01 eV per atom on average in the coupling's effect on the formation energy.", "The hull is built from a list of measured and predicted phases of these elements, in the same method. Most of those were relaxed by a learned potential and then loosely by DFT, which in a few left the potential's cell as it was.", "In our tests the cohesive energies of 22 transition metals missed by 0.4 eV per atom on average, and a compound carries its elements' errors in proportion.", "Without spin–orbit coupling, which lowers free atoms of Tl, Pb, Bi and Po, the cohesive energy is too high.", "The states at the Fermi level are averaged over about 0.1 eV.", "The formation energy is relative to hcp Tl, fcc Cu and F₂ molecules.", "Our list of phases has no other structure of this formula, so none was compared.", "Without a U, r²SCAN can turn an insulating oxide or halide with moments into a metal.", "r²SCAN can give a metal moments that are too large, or that the real one lacks, and can choose the wrong order."], "structure": {"cell": {"a": 5.318, "c": 9.989}, "sites": [["Tl", "2a", 0, 0, 0], ["Cu", "4d", 0, 0.5, 0.25], ["F", "16k", 0.1641, 0.3156, 0.8756]], "relaxed_in": "r²SCAN", "before_relaxation": {"source": "a calculated one from the Alexandria database", "space_group": "I422", "cell": {"a": 5.44, "c": 10.108}, "sites": [["Tl", "2a", 0, 0, 0], ["Cu", "4d", 0, 0.5, 0.25], ["F", "16k", 0.1624, 0.316, 0.876]]}}, "values": {"formation_energy_eV_per_atom": -1.752, "energy_above_hull_meV_per_atom": 82, "cohesive_energy_eV_per_atom": 3.29, "band_gap_eV": 0.0, "states_at_fermi_level_per_eV_per_atom": 0.38, "unenhanced_sommerfeld_coefficient_mJ_per_K2_per_mol_of_atoms": 0.89, "density_g_per_cm3": 5.68, "volume_Å3_per_atom": 12.84, "magnetic_order": "ferromagnetic", "kind_of_order_is_decided_in_this_method": true, "net_moment_μB_per_formula_unit": 1.0, "formation_energy_with_spin_orbit_eV_per_atom": -1.74, "band_gap_with_spin_orbit_eV": 0.0, "states_at_fermi_level_with_spin_orbit_per_eV_per_atom": 0.38, "dimensions_of_bonding": 3, "is_polar": false, "nearest_neighbours_Å": {"Cu–F": 1.82, "Tl–F": 2.26}, "neighbours": {"Tl": "8 F at 2.26 Å [TlF₈ square antiprism]", "Cu": "4 F at 1.82 Å [CuF₄ square]", "F": "1 Cu at 1.82 Å and 1 Tl at 2.26 Å (Cu–F–Tl 126°)"}, "shortest_distances_of_other_pairs_Å": {"Tl–Cu": 3.65, "Cu–Cu": 3.76}, "lowest_mixture_of_other_formulas": [{"formula": "CuF3", "space_group": "R-3c", "share_of_atoms": 0.364, "formation_energy_eV_per_atom": -1.662, "structure_is_from": "our own calculations"}, {"formula": "TlF3", "space_group": "Pnma", "share_of_atoms": 0.364, "formation_energy_eV_per_atom": -2.006, "structure_is_from": "the Materials Project"}, {"formula": "CuF2", "space_group": "P2_1/c", "share_of_atoms": 0.273, "formation_energy_eV_per_atom": -1.833, "structure_is_from": "the Materials Project"}], "energy_above_that_mixture_meV_per_atom": 82}, "notes_on_the_results": {"notes": ["Through its 8 F, Tl shares corners with 8 Cu. Through its 4 F, Cu shares corners with 4 Tl.", "The relaxed crystal is itself among the listed phases, one from Alexandria.", "Its Fermi level lies about 0.2 eV above a gap of about 0.5 eV, with 1 electron between them for every 11 atoms, and about 0.3 eV below a gap of about 0.7 eV, with 1 hole between them for every 11 atoms."]}, "run_times": {"relaxation_and_ground_state": ["The learned potential PET-MAD, first guess at the structure, which DFT may not use (11 atoms): 8 s on 4 vCPUs (AMD EPYC).", "Our DFT code, r²SCAN single point, 7 runs: from 15 s (11 atoms, 200 k-points, light settings) to 41 s (22 atoms, 100 k-points, spin-polarised, light settings) on 4 vCPUs (Intel Xeon), summing to 3.4 min.", "Our DFT code, r²SCAN single point, 9 runs (spin-polarised): from 14 s (11 atoms, 600 k-points) to 2.0 min (44 atoms, 216 k-points) on 16 vCPUs (Intel Xeon), summing to 6.2 min.", "Our DFT code, r²SCAN relaxation (11 atoms, 245 k-points, spin-polarised, 5 steps): 18 s on 16 vCPUs (Intel Xeon).", "Our DFT code, r²SCAN single point with band energies, 2 runs (11 atoms, 864 k-points, spin-polarised): 22 s (bands at 29 k-points) and 42 s (bands at 153 k-points) on 16 vCPUs (Intel Xeon).", "Our DFT code, r²SCAN single point with density of states (11 atoms, 147 k-points, 1,176-point k-mesh for the density of states, spin-polarised): 15 s on 16 vCPUs (Intel Xeon).", "Our DFT code, r²SCAN+SOC single point with density of states (11 atoms, 147 k-points, 1,176-point k-mesh for the density of states): 36 s on 16 vCPUs (Intel Xeon).", "Together these used 2.5 vCPU-hours."]}}